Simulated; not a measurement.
{"reaction": "InCl2(OMe) → InCl(OMe) + Cl", "what": "Loss of Cl from dichloro(methoxo)indium as a radical, in the gas", "ligands": {"OMe": "methoxo"}, "about": "Each species is calculated as one uncharged molecule in vacuum, in its lowest form found, whatever its form in a real solid, liquid or vapour. Molecules are chosen to fill series, and some have never been made.", "series": ["Loss of Cl from MCl2(OMe) as a radical, in the gas", "Loss of X from In(OMe)X2 as a radical, in the gas", "Loss of Cl from InCl2Z as a radical, in the gas"], "method": {"program": "The DFT code, in Gaussian basis sets, with all electrons and scalar relativity (X2C).", "structures": "Shapes, conformers and spins were searched with the learned potential OrbMol-v2. The lowest few of each spin were then relaxed in PBE0-D3(BJ), which also gave the harmonic vibrations. That used x2c-TZVPPall on C and H, and the energies' basis on other atoms.", "energies": "Single points on those structures, each with a search for lower electronic states, in x2c-TZVPPall (quadruple zeta from K on) with added diffuse functions, and with no counterpoise correction. Open shells are unrestricted, and so is a singlet where that lowers it. Each species has the spin that is lowest in ωB97M-V, which is the main method. ωB97M(2) is a double hybrid.", "CCSD(T)": "On restricted Hartree–Fock orbitals, in x2c-TZVPPall, plus MP2's change on going to x2c-QZVPPall with added diffuse functions. Hf to Hg instead have cc-pwCVTZ-PP and cc-pwCVQZ-PP, with core potentials. The valence is correlated, with any shells just under it, and the rest is frozen. It isn't extrapolated to a complete basis.", "thermal_terms": "An ideal gas at 1 bar, of rigid rotors with PBE0-D3(BJ)'s unscaled harmonic vibrations. The entropy of modes under about 100 cm⁻¹ is damped by Grimme's formula. Only one conformer counts, so entropies and free energies of floppy molecules are rough. All the methods share these terms, and the spin–orbit shift.", "charges_and_bond_orders": "Intrinsic charges and spin populations come from the DFT code's own form of intrinsic atomic orbitals, and bond orders are Wiberg–Mayer indices in similar orbitals.", "spin_orbit_coupling": "Its shift is that of self-consistent two-component PBE0, in a triple-zeta basis with spin–orbit core potentials on heavy atoms. A light degenerate radical has its first-order lowering instead, and a free F, Cl or Br atom has its hydride's shift plus that lowering (an atom's from the DFT code's built-in PBE atom)."}, "check_against_measurements": "This reaction counts as unchecked, as the check had too few cases like it. On 36 measured main-group bond enthalpies (nearly all to H, halogens or alkyls, and none of them to Ga or In), ωB97M-V is off by a mean of 10 kJ/mol (3.1%), and passes the marks that were set beforehand.", "check_of_the_search": "Of 139 random reactions that were searched again, with 2.5 times the effort and other random starts, 0 of 263 species and 2 of 32 saddles came out over 4 kJ/mol lower. The largest fall in a barrier was 41 kJ/mol (13%). The reaction enthalpies moved by a mean of 0.1 kJ/mol (0.04%). That leaves out 1 whose repeat hadn't ended.", "products_less_reactants": {"enthalpy_at_298_K_kJ_per_mol": {"ωB97M-V": 365.6, "PBE0-D3(BJ)": 353.6, "r²SCAN-D4": 351.9, "ωB97M(2)": 364.0, "CCSD(T)": 358.5}, "agreement": "The 5 values agree on its sign. They span 14 kJ/mol, or 4% of ωB97M-V's.", "its_parts_kJ_per_mol": {"ωB97M-V electronic energy": 372.2, "spin–orbit shift": -3.6, "PBE0-D3(BJ) zero-point energy": -4.8, "heating to 298 K": 1.7}, "PBE0-D3(BJ)_entropy_at_298_K_J_per_mol_K": 129, "ωB97M-V_Gibbs_energy_at_1_bar_kJ_per_mol": {"298 K": 327, "500 K": 300, "700 K": 272}, "D3(BJ)_dispersion's_part_of_PBE0's_value_kJ_per_mol": 4.9}, "the_broken_bond_in_PBE0-D3(BJ)": {"ligand": "Cl", "distances_Å": {"In–Cl": 2.31}, "bond_order": 0.9, "relaxed_force_constant_N_per_m": 215, "ligand's_intrinsic_charge_e": -0.37, "ligand's_Bader_charge_e": -0.57, "electronic_energy_to_part_the_unrelaxed_fragments_kJ_per_mol": 367, "their_relaxation_afterwards_kJ_per_mol": {"the rest": -8, "the ligand": 0}}, "ceilings_on_the_rate": {"method": "A rough ceiling, as no path was searched: the equilibrium constant, times the rate at which the two products would rejoin if every collision of hard spheres 5 Å across did so, and at most kT/h. A barrier to rejoining, a change of spin or the need to line up makes the real rate lower, perhaps by powers of ten. It's the forward rate alone, in the high-pressure limit, so a small molecule at a reactor's pressure can be far slower, and a surface far faster. The rates aren't checked against measurements, and an error of 10 kJ/mol changes one 8-fold at 300 °C. The methods share their entropies, whose error can be tenfold too, and isn't in the spread.", "200 °C": {"log10_of_the_rate_per_s": {"ωB97M-V": -23.6, "PBE0-D3(BJ)": -22.3, "r²SCAN-D4": -22.1, "ωB97M(2)": -23.5, "CCSD(T)": -22.9}, "spread_across_methods_in_powers_of_ten": 1.5, "in_ωB97M-V": {"set_by": "the products' parting", "ΔH_kJ_per_mol": 366, "log10_of_the_prefactor_of_exp(−ΔH/RT)_per_s": 16.7}}, "300 °C": {"log10_of_the_rate_per_s": {"ωB97M-V": -16.6, "PBE0-D3(BJ)": -15.5, "r²SCAN-D4": -15.3, "ωB97M(2)": -16.4, "CCSD(T)": -15.9}, "spread_across_methods_in_powers_of_ten": 1.2, "in_ωB97M-V": {"set_by": "the products' parting", "ΔH_kJ_per_mol": 366, "log10_of_the_prefactor_of_exp(−ΔH/RT)_per_s": 16.7}}, "400 °C": {"log10_of_the_rate_per_s": {"ωB97M-V": -11.6, "PBE0-D3(BJ)": -10.7, "r²SCAN-D4": -10.6, "ωB97M(2)": -11.5, "CCSD(T)": -11.1}, "spread_across_methods_in_powers_of_ten": 1.1, "in_ωB97M-V": {"set_by": "the products' parting", "ΔH_kJ_per_mol": 365, "log10_of_the_prefactor_of_exp(−ΔH/RT)_per_s": 16.7}}}, "species": [{"species": "InCl2(OMe)", "name": "dichloro(methoxo)indium", "formula": "CH3Cl2InO", "spin": "singlet", "starts_relaxed": {"by the learned potential": 24, "by DFT, until clearly higher": 3}, "in_PBE0-D3(BJ)": {"bonds_to_the_centre": [{"ligand": "Cl", "count": 1, "distances_Å": {"In–Cl": 2.31}, "bond_order": 0.9, "relaxed_force_constant_N_per_m": 215, "ligand's_intrinsic_charge_e": -0.37}, {"ligand": "Cl", "count": 1, "distances_Å": {"In–Cl": 2.292}, "bond_order": 0.94, "relaxed_force_constant_N_per_m": 232, "ligand's_intrinsic_charge_e": -0.34}, {"ligand": "OMe", "count": 1, "distances_Å": {"In–O": 1.957}, "bond_order": 0.8, "relaxed_force_constant_N_per_m": 317, "ligand's_intrinsic_charge_e": -0.44}], "angles_degrees": {"Cl–In–Cl": [121], "Cl–In–O": [118, 121]}, "centre's_charge_e": {"intrinsic": 1.15, "Bader": 1.7}, "dipole_moment_D": 1.38, "highest_filled_level_eV": -8.24, "orbital_gap_eV": 5.68, "zero_point_energy_kJ_per_mol": 113.8, "entropy_at_298_K_J_per_mol_K": 389, "strongest_harmonic_infrared_bands_[cm⁻¹,km/mol]": [[392, 74], [562, 59], [1099, 198], [3007, 76], [3071, 31]], "atoms_Å": "In 0.000 0.000 0.000; Cl -0.884 -1.982 0.790; Cl -1.306 1.549 -1.072; C 2.746 -0.621 0.898; O 1.903 0.343 0.302; H 3.429 -0.107 1.580; H 3.342 -1.132 0.135; H 2.207 -1.383 1.471"}}, {"species": "InCl(OMe)", "name": "chloro(methoxo)indium", "formula": "CH3ClInO", "spin": "doublet", "⟨S²⟩_in_ωB97M-V": 0.758, "starts_relaxed": {"by the learned potential": 32, "by DFT, until clearly higher": 4}, "in_PBE0-D3(BJ)": {"bonds_to_the_centre": [{"ligand": "Cl", "count": 1, "distances_Å": {"In–Cl": 2.36}, "bond_order": 0.94, "relaxed_force_constant_N_per_m": 174, "ligand's_intrinsic_charge_e": -0.38}, {"ligand": "OMe", "count": 1, "distances_Å": {"In–O": 2.012}, "bond_order": 0.84, "relaxed_force_constant_N_per_m": 216, "ligand's_intrinsic_charge_e": -0.4}], "angles_degrees": {"Cl–In–O": [114]}, "centre's_charge_e": {"intrinsic": 0.78, "Bader": 1.14}, "centre's_intrinsic_spin_population": 0.61, "dipole_moment_D": 3.52, "highest_filled_level_eV": -6.72, "orbital_gap_eV": 2.7, "zero_point_energy_kJ_per_mol": 109.0, "entropy_at_298_K_J_per_mol_K": 353, "strongest_harmonic_infrared_bands_[cm⁻¹,km/mol]": [[331, 62], [461, 28], [1101, 121], [2995, 111], [3056, 46]], "atoms_Å": "In 0.000 0.000 0.000; Cl 0.017 -1.795 -1.531; C -2.133 1.843 1.180; O -1.827 0.777 0.325; H -1.885 1.633 2.227; H -1.638 2.777 0.889; H -3.214 2.011 1.124"}}, {"species": "Cl", "name": "chlorine atom", "formula": "Cl", "smiles": "[Cl]", "spin": "doublet", "⟨S²⟩_in_ωB97M-V": 0.752}], "run_times": ["search over shapes, conformers and spins, with the learned potential OrbMol-v2, 2 runs (7 to 8 atoms): 26 to 30 s each on 4 vCPUs (AMD EPYC).", "PBE0-D3(BJ) relaxations and vibrations, in the DFT code, 3 runs (1 to 8 atoms): 5 to 623 s each on 4 vCPUs (AMD EPYC, Intel Xeon).", "single points in four functionals, with PBE0's charges and bond orders, in the DFT code, 3 runs (1 to 8 atoms): 7 to 98 s each on 4 vCPUs (AMD EPYC, Intel Xeon).", "PBE0 single points without and with spin–orbit coupling, in the DFT code, 3 runs (2 to 8 atoms): 3 to 37 s each on 4 vCPUs (AMD EPYC).", "CCSD(T) in a triple-zeta basis, and MP2 in a quadruple-zeta one, in the DFT code (8 atoms): 34 s on 16 vCPUs (AMD EPYC).", "CCSD(T) in a triple-zeta basis, and MP2 in a quadruple-zeta one, in the DFT code (7 atoms): 110 s on 8 vCPUs (AMD EPYC).", "CCSD(T) in a triple-zeta basis, and MP2 in a quadruple-zeta one, in the DFT code (1 atoms): 4 s on 4 vCPUs (AMD EPYC).", "PBE0-D3(BJ) single points of the two unrelaxed fragments, in the DFT code (7 atoms): 5 s on 4 vCPUs (AMD EPYC)."]}